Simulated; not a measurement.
{"formula": "La2MgTiO6", "space_group": "P2_1/c", "property": "relaxed structure and ground state", "method": {"name": "PBE", "program": "VASP 6.6.1", "in_general": "The crystal is relaxed with density functional theory in VASP, a plane-wave PAW code, using PBE, a GGA functional, with spin. DFT starts from a learned potential's guess (PET-MAD or PET-OMat) where that lies near the starting structure, and from the starting structure too where the guess goes far. A few collinear magnetic orders are tried wherever a moment survives, and the relaxation keeps the starting symmetry unless such an order lowers it. All this is at 0 K, for perfectly ordered crystals, without zero-point energy, spin–orbit coupling, a Hubbard U or long-range dispersion forces. VASP gives the energies, forces and stresses, and our own optimiser moves the atoms and the cell, with the stress corrected for the finite cutoff."}, "values": {"volume_Å3_per_atom": 12.5, "density_g_per_cm3": 5.92, "formation_energy_eV_per_atom": -3.255, "band_gap_eV": 3.22, "least_direct_gap_eV": 3.22, "magnetic_order": "none"}, "structure": {"cell": {"a": 5.584, "b": 5.653, "c": 9.683, "beta": 125.12}, "sites": [["La", "4e", 0.2577, 0.0383, 0.7493], ["Mg", "2a", 0, 0, 0], ["Ti", "2d", 0.5, 0, 0.5], ["O", "4e", 0.1744, 0.0218, 0.2577], ["O", "4e", 0.2634, 0.7044, 0.0431], ["O", "4e", 0.3419, 0.2188, 0.0457]], "relaxed_in": "PBE", "starting_structure": "a measured one from the Crystallography Open Database", "before_relaxation": {"space_group": "P2_1/c", "cell": {"a": 5.547, "b": 5.562, "c": 9.603, "beta": 125.24}, "sites": [["La", "4e", 0.2562, 0.0296, 0.7504], ["Mg", "2a", 0, 0, 0], ["Ti", "2d", 0.5, 0, 0.5], ["O", "4e", 0.1819, 0.0136, 0.2556], ["O", "4e", 0.2623, 0.7013, 0.0328], ["O", "4e", 0.3345, 0.2379, 0.0552]]}}, "measured": ["Measured at an unlisted temperature: a = 5.547 Å, b = 5.562 Å, c = 9.603 Å and β = 125.24° (Lee et al., Journal of Materials Science. Letters 19, 131, 2000; COD 1521493). The relaxed volume is 3.3% larger. In the measured cell, the relaxed fractional coordinates put every atom within 0.16 Å of its measured place."], "notes_on_the_results": {"notes": ["Relaxed La₂MgTiO₆: space group P2_1/c, 20 atoms in the primitive cell, 12.50 Å³ per atom, 5.92 g/cm³", "Neighbours: La has 8 O at 2.40 to 2.82 Å [2 more O at 3.21 to 3.23 Å]. Mg has 6 O at 2.10 Å [MgO₆ octahedron]. Ti has 6 O (2 at 1.97, 2 at 1.98 and 2 at 1.99 Å) [TiO₆ octahedron]. O1 has 1 Ti at 1.98 Å, 1 Mg at 2.10 Å and 2 La at 2.40 and 2.54 Å. O2 has 1 Ti at 1.97 Å, 1 Mg at 2.10 Å and 3 La (1 at 2.44, 1 at 2.67 and 1 at 2.81 Å). O3 has 1 Ti at 1.99 Å, 1 Mg at 2.10 Å and 3 La (1 at 2.44, 1 at 2.66 and 1 at 2.82 Å). The shortest La–Mg distance is 3.27 Å, La–Ti 3.28 Å, La–La 3.91 Å and Mg–Ti 3.96 Å.", "Formation energy: −3.255 eV per atom, from double hcp La (space group P6_3/mmc), hcp Mg (space group P6_3/mmc), hcp Ti (space group P6_3/mmc) and O₂ molecules.", "Magnetism: no moments survive from a start with parallel spins.", "Band gap (PBE): 3.22 eV, direct, at Γ."]}, "run_times": {"this_calculation": ["VASP, PBE single point, 2 runs (20 atoms): 53 s (24 k-points, spin-polarised, light settings) and 2.9 min (90 k-points) on 32 vCPUs (AMD EPYC).", "The learned potential PET-OMat, finite-difference Hessian to precondition DFT's relaxation (20 atoms): 9 s on 4 vCPUs (AMD EPYC).", "VASP, PBE relaxation (20 atoms, 24 k-points, 3 steps): 2.6 min on 32 vCPUs (Intel Xeon).", "VASP, PBE single point with band energies (20 atoms, 36 k-points, bands at 106 k-points): 6.9 min on 32 vCPUs (AMD EPYC).", "Together these used 7.1 vCPU-hours."]}}